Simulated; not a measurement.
{"formula": "RbLiZrF6", "space_group": "P-31c", "property": "spin–orbit splittings at the band edges", "method": {"name": "r²SCAN with spin–orbit coupling", "program": "dft", "known_error": "In our tests on 11 semiconductors with no atom heavier than tellurium, r²SCAN's split-off energies were typically 5% under the measured ones (in Carrier and Wei, arXiv:cond-mat/0403409), while its gaps are usually too narrow, and its spin splittings have had only one test against measurement (Sakano et al., arXiv:1205.3005)."}, "notes": ["The bands, and so the gap, were made self-consistent with spin–orbit coupling, with no atom moved.", "The crystal has an inversion, which with time reversal keeps every level twofold, so no band's spins are split.", "The remaining notes are on the crystal's structure and ground state.", "The gap of a halide in r²SCAN is typically 25 to 35% too narrow, by our tests."], "structure": {"cell": {"a": 5.413, "c": 12.156}, "sites": [["Rb", "2b", 0, 0, 0], ["Li", "2c", "1/3", "2/3", 0.25], ["Zr", "2d", "2/3", "1/3", 0.25], ["F", "12i", 0.0036, 0.3857, 0.6569]], "relaxed_in": "r²SCAN", "starting_structure": "a calculated one from the Alexandria database"}, "values": {"r²SCAN_gap_without_the_coupling_eV": 7.85, "r²SCAN_gap_with_the_coupling_eV": 7.83, "valence_top_at": "Γ", "conduction_bottom_at": "M", "valence_spin_splitting_meV": 0, "valence_spin_splitting_coefficient_α_eV_Å": 0, "conduction_spin_splitting_meV": 0, "conduction_spin_splitting_coefficient_α_eV_Å": 0}, "ground_state": {"method": "r²SCAN", "program": "dft", "energy_above_hull_meV_per_atom": 37, "magnetic_order": "none"}, "notes_on_the_results": {"notes": ["Without the coupling, neither edge is a threefold level that lies clear of the other bands, so no split-off energy is given."]}, "run_times": {"this_property": ["r²SCAN+SOC single point with band energies (18 atoms, 48 k-points, with a search for the band edges over many further k-points): 17 s on 16 vCPUs (Intel Xeon)."]}}